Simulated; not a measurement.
{"formula": "K4B10O15(OH)4", "space_group": "C2/c", "property": "point defect", "of": {"defect": "K vacancy", "site": ["K", "8f", 0.2162, 0.3907, 0.347]}, "method": {"name": "r²SCAN supercell at one k-point, searched from several starting structures in PBEsol, corrected for its size, and set against HSE06's band edges", "program": "VASP 6.6.1, with our DFT code for the band edges and the permittivity, and pydefect 0.10.1 for the correction", "known_error": "This sort of defect wasn't checked systematically, but donors' levels deeper than 0.1 eV were 0.4 eV from measured ones on average, and anion vacancies' 0.6 eV, and localised holes were up to 0.8 eV too deep; formation energies were 0.5 eV off for Schottky and Frenkel pairs, nearly all in halides, and a like calculation of neutral oxygen vacancies was 0.8 eV off."}, "notes": ["The remaining notes are on the crystal's structure and ground state.", "The gap in r²SCAN is typically 20 to 30% too narrow, by our tests."], "caution": "Some of these results are doubtful; see the notes after them.", "values": {"host_band_gap_eV": 7.01, "stable_charges": [0, -1], "further_charges_may_be_stable": true, "transition_levels": [{"charges": "0/-1", "above_valence_band_eV": 2.32, "below_conduction_band_eV": 4.69, "kind": "hole localised at the defect"}], "formation_energy_with_fermi_level_at_valence_band_top_eV": {"0": 1.32, "-1": 3.63}, "formation_energy_with_fermi_level_in_mid_gap_eV": 0.13, "growth_for_these_energies": {"favours_the_defect": "most", "chemical_potentials_from_elements_at_0_K_eV": {"K": -3.21}, "in_equilibrium_with": ["O₂ gas at 1000 K and 1 bar", "solid K₅B₁₉O₃₁ from the Materials Project", "solid KB₅O₇(OH)₂·H₂O from the Materials Project"]}, "opposite_growth": {"chemical_potentials_from_elements_at_0_K_eV": {"K": -2.32}, "in_equilibrium_with": ["H₂ gas at 1000 K and 1 bar", "solid K₂B₄O₇ from the Materials Project", "solid K₂B₄O₅(OH)₄"], "adds_to_formation_energy_eV": 0.89}, "unpaired_electrons": {"0": 1, "-1": 0}, "capture_of_a_carrier": {"charge_before": 0, "captures": "electron", "zero_phonon_line_eV": 4.69, "relaxation_energy_eV": 2.4, "mean_phonon_energy_meV": 123, "huang_rhys_factor": 19.5, "classical_barrier_to_nonradiative_capture_eV": 0.55, "emission_peak_if_radiative_eV": 2.29, "emission_width_at_300_K_eV": 1.29}}, "structure": {"cell": {"a": 18.021, "b": 6.852, "c": 13.239, "beta": 95.19}, "sites": [["K", "8f", 0.0611, 0.1333, 0.4326], ["K", "8f", 0.2162, 0.3907, 0.347], ["H", "8f", 0.0625, 0.3428, 0.2239], ["H", "8f", 0.1684, 0.0912, 0.8451], ["B", "8f", 0.036, 0.34, 0.83], ["B", "8f", 0.0828, 0.1569, 0.6879], ["B", "8f", 0.109, 0.3909, 0.9977], ["B", "8f", 0.1303, 0.1645, 0.1453], ["B", "8f", 0.2259, 0.4038, 0.0993], ["O", "4e", 0, 0.5392, 0.25], ["O", "8f", 0.019, 0.2063, 0.6299], ["O", "8f", 0.0731, 0.4598, 0.9104], ["O", "8f", 0.0887, 0.2327, 0.0495], ["O", "8f", 0.0939, 0.2267, 0.233], ["O", "8f", 0.0957, 0.2191, 0.7866], ["O", "8f", 0.136, 0.0474, 0.6455], ["O", "8f", 0.1739, 0.4949, 0.0317], ["O", "8f", 0.2049, 0.0123, 0.8883], ["O", "8f", 0.2089, 0.2414, 0.1503]], "relaxed_in": "r²SCAN", "starting_structure": "a measured one from the Crystallography Open Database"}, "ground_state": {"method": "r²SCAN", "program": "our DFT code", "energy_above_hull_meV_per_atom": 0, "magnetic_order": "none"}, "notes_on_the_results": {"notes": ["Charges from +1 to −1 were calculated, in a supercell of 148 atoms whose images lie 9.6 Å apart. There, at one mean-value k-point, away from Γ, VASP relaxed eight defect structures with PBEsol, and then, with r²SCAN, the best at each charge that the defect held. A relaxation stops, often at its first step in the second functional, once it is predicted to gain under 4 meV more in the first or 8 meV in the second, and that gain is counted. One that runs out of steps may have up to 50 meV left. The size correction (after Kumagai and Oba) uses a static permittivity of 4.8 to 5.6 by axis. Of two sites it is on the one that is lowest at a charge of −1, by 0.18 eV in PBEsol. Its other charges were started only there, and on another site its levels may differ.", "Aligned by the mean electrostatic potential, HSE06's valence-band top lies 0.85 eV below r²SCAN's, and its conduction-band bottom 0.30 eV above r²SCAN's, whose gap is 5.85 eV with the supercell's settings. Unless it is said below, a deep level stays put while those edges move, so its depth changes by that edge's shift.", "At the level (0/−1) the hole is localised on a single O (one with 1 B, 1 H and 2 K neighbours). Its energy is taken from the orbital that it empties, in the distorted cell with that orbital filled, since r²SCAN would spread it out, and moves with the valence-band top from r²SCAN to HSE06. It isn't known whether the defect can turn positive, since no starting structure put a second hole into the first one's distortion.", "At a charge of −1, its 7 nearest O (at first 2.69 to 2.96 Å away) move by up to 0.2 Å outwards, its nearest H (at first 3.10 Å away) moves by under 0.05 Å on average, and its nearest B (at first 3.26 Å away) moves by under 0.05 Å on average. At a charge of 0 the defect has the localised hole. 87% of its orbital is on one O. The O's bond to H, of 0.98 Å, lengthens by 0.50 Å, its bond to B, of 1.44 Å, lengthens by 0.04 Å, and its 2 bonds to K, of 2.79 to 3.15 Å, lengthen by between 0.15 and 0.35 Å. The O moves 0.23 Å relative to those neighbours. A bond forms between one H and one O, which close from 1.84 to 1.03 Å.", "At a charge of 0 the defect can capture an electron from the conduction-band bottom, which frees 4.69 eV. The atoms then move, by 3.3 amu^½ Å in mass-weighted distance, and give 2.40 eV to phonons, so the emission peaks at 2.29 eV. Of that relaxation, 0.40 eV is the correction for the cell's size, mostly for the ions' polarisation beyond it. The motion and its forces are only those within the cell. By the forces that set off that motion, the phonons' mean energy is 123 meV, and so the Huang–Rhys factor is 19. That makes the band 1.28 eV wide at half its height in the cold, and 1.29 eV at 300 K. The two states' parabolas cross 0.55 eV up, which is the classical barrier to capture without light. Any error in HSE06's gap passes into these energies. Stiff modes rule the phonons' mean energy, so the Huang–Rhys factor is a lower bound. The electron is taken from its band's edge, though by this method it first traps itself in this crystal, by perhaps 1.06 eV, which would lower the zero-phonon line by as much. In our tests in GaN, this method's emission peaks were 0.15 to 0.9 eV too low.", "By this method a hole also traps itself in the perfect crystal, by 1.44 eV, so no more than the rest of its depth binds it to the defect.", "H₂ and O₂ are taken as no richer than at 1000 K and 1 bar, and all else is at 0 K. With the Fermi level less than 3.38 eV below the conduction-band bottom its energy is below zero, so it would form until it had pushed the Fermi level back.", "HSE06 often makes so wide a gap too narrow, by a few tenths of an eV or, in the widest, by over 2 eV, so levels may lie further from one edge or both than is given, and one just inside the true gap may be missed. The edges' error also passes into the formation energies of charged states, and of those with a shallow or localised carrier."]}, "run_times": {"this_property": ["Our DFT code, r²SCAN single point (74 atoms, 15 k-points): 25 s on 16 vCPUs (Intel Xeon).", "Our DFT code, HSE06 single point with band energies (74 atoms, 9 k-points, bands at 1 k-point): 3.9 min on 32 vCPUs (Intel Xeon).", "Our DFT code, r²SCAN single point with band energies (74 atoms, 30 k-points, bands at 4 k-points): 21 s on 16 vCPUs (Intel Xeon).", "Our DFT code, r²SCAN DFPT Γ-point phonons, permittivity and Born charges with their ground state (74 atoms, 15 k-points, further k-points of its own for the field's response): 6.8 min on 16 vCPUs (Intel Xeon).", "pydefect, finite-size charge corrections, 14 runs: 1 to 4 s each on 4 vCPUs, summing to 34 s.", "Its runs, timed or not, include those on the perfect crystal, and any on an element, but not those behind its hull of competing phases."]}}